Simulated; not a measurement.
{"formula": "Cr3PdN", "space_group": "P-4m2", "property": "surface energy and work function", "of": {"face": "(0 0 1)", "terminations": ["Cr, with N at 0.11 Å beneath it as cut", "CrPd, with Cr at 1.91 Å beneath it as cut"]}, "method": {"name": "r²SCAN on a slab", "program": "dft", "known_error": "In our r²SCAN tests on four faces of Fe and Ni, work functions were 0.25 to 1.0 eV too low, and Fe's mean surface energy matched measurement; other magnets' are untested."}, "notes": ["The slab was started in the crystal's magnetic order, and no other was tried at the face.", "The surface stress is rough: in our test on one face of a metal, it went from 0.8 to 1.9 N/m with the mesh and the thickness.", "The moments are sizes, for each element's outermost atoms, however deep those lie. Each is within a sphere whose radius is about 0.4 of its atom's shortest bond, so a change in that bond at the face changes the value by that alone.", "The cut breaks 25.7 Cr–Cr (2.75 to 2.90 Å), 25.7 Cr–Pd (2.75 to 2.90 Å) and 6.4 Cr–N (2.02 Å) bonds per nm², for the two new faces together.", "The slab's two sides differ, so its energy and stress are their means, and any pair of numbers is in the order of the terminations.", "The slab is bare and stoichiometric. A learned potential (PET-OMat) chose its cut and starting positions, from which r²SCAN relaxed it, with its middle held. A reconstruction may have been missed, and no other thickness was tried.", "The remaining notes are on the crystal's structure and ground state.", "A non-collinear magnetic order, of which none was calculated, may be lower.", "r²SCAN can give a metal moments that are too large, or that the real one lacks, and can choose the wrong order.", "r²SCAN's large moments on Cr made several metals' volumes over 5% too large in our tests.", "r²SCAN puts the magnetic metals Cr, Fe and Co too low in energy beside many of their compounds, so this crystal's energy above the hull may be too high."], "structure": {"cell": {"a": 3.943, "c": 4.037}, "sites": [["Cr", "1a", 0, 0, 0], ["Cr", "2g", 0, 0.5, 0.4733], ["Pd", "1b", 0.5, 0.5, 0], ["N", "1d", 0, 0, 0.5]], "relaxed_in": "r²SCAN", "starting_structure": "a calculated one from the Materials Project", "slab": {"atoms": 20, "thickness_A": 16.1, "surface_cell": {"a": 3.94, "b": 3.94, "gamma": 90.0}}}, "values": {"mean_surface_energy_J_per_m2": 1.75, "work_function_eV": [4.2, 3.9], "mean_tensile_surface_stress_averaged_over_directions_N_per_m": 1.4, "outer_atoms_move_out_from_slab_middle_A": [{"Cr": -0.06}, {"Cr": -0.02, "Pd": -0.09}], "moment_within_spheres_of_topmost_atoms_μB": [{"Cr": 2.67}, {"Cr": 2.92}], "their_moment_within_spheres_in_the_crystal_μB": [{"Cr": 2.46}, {"Cr": 2.6}]}, "ground_state": {"method": "r²SCAN", "program": "dft", "energy_above_hull_meV_per_atom": 24, "magnetic_order": "antiferromagnetic"}, "notes_on_the_results": {"notes": ["The remaining notes are on the crystal's structure and ground state.", "The crystal's relaxation began in space group Pm-3m with 5 atoms in the primitive cell, and didn't keep that symmetry."]}, "run_times": {"this_property": ["The learned potential PET-OMat, first guess at the structure, which DFT may not use (10 atoms): 15 s on 4 vCPUs (AMD EPYC).", "The learned potential PET-OMat, screening and relaxations of candidate slabs, 3 runs (at most 96 atoms): from 30 s (1 face) to 3.2 min (12 faces) on 16 vCPUs (Intel Xeon), summing to 4.2 min.", "r²SCAN relaxation in a fixed cell, 4 runs (spin-polarised, cell with vacuum): from 86 s (20 atoms, 100 k-points, 6 steps) to 5.1 min (40 atoms, 40 k-points, 8 steps) on 16 vCPUs (AMD EPYC), summing to 12 min.", "r²SCAN single point, 7 runs (spin-polarised): from 23 s (10 atoms, 1,764 k-points) to 3.0 min (40 atoms, 70 k-points, cell with vacuum) on 16 vCPUs (AMD EPYC), summing to 8.8 min.", "Together these used 6.8 vCPU-hours.", "These runs were for 4 cuts of its faces together."]}}